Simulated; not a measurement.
{"formula": "La2Hf2O5Te2", "space_group": "I4/mmm", "property": "electric field gradients and quadrupole couplings", "method": {"name": "r²SCAN+rVV10", "program": "dft", "known_error": "In our tests on 74 crystals, 83 quadrupole couplings of various elements lay typically 10% from the measured ones, and within 25% four times in five, though small ones can be far off."}, "notes": ["The gradients are for atoms at rest. Vzz is the tensor's principal value of largest size. A coupling is the size of eQVzz/h, for the isotope's tabulated quadrupole moment Q (Stone, IAEA, INDC(NDS)-0833, 2021). A site's number counts its element's sites in the structure's order.", "Spin–orbit coupling is left out, which can move the gradients at and beside Hf and Te. In our tests it moved some heavy elements' by next to nothing, and Bi's in Bi₂Se₃ by over half.", "The remaining notes are on the crystal's structure and ground state.", "The gap in r²SCAN+rVV10 is typically 20 to 30% too narrow, by our tests.", "With spin–orbit coupling a gap in r²SCAN+rVV10 is usually too narrow, so it needn't be nearer the real one than the gap without."], "values": {"sites": {"La": {"Vzz_1e21_V_per_m2": 8.83, "asymmetry": 0.0, "Vzz_axis": "along c", "isotope": "139La", "quadrupole_coupling_size_MHz": 44.0, "highest_NQR_line_MHz": 9.42}, "Hf": {"Vzz_1e21_V_per_m2": 11.7, "asymmetry": 0.0, "isotope": "177Hf", "quadrupole_coupling_size_MHz": 950, "highest_NQR_line_MHz": 204}, "O1": {"Vzz_1e21_V_per_m2": 0.71, "asymmetry": 0.0, "isotope": "17O", "quadrupole_coupling_size_MHz": 0.442, "highest_NQR_line_MHz": 0.133}, "O2": {"Vzz_1e21_V_per_m2": 1.6, "asymmetry": 0.08, "isotope": "17O", "quadrupole_coupling_size_MHz": 0.988, "highest_NQR_line_MHz": 0.296}, "Te": {"Vzz_1e21_V_per_m2": 10.2, "asymmetry": 0.0}}}, "structure": {"cell": {"a": 4.088, "c": 26.786}, "sites": [["La", "4e", 0, 0, 0.3509], ["Hf", "4e", 0, 0, 0.0719], ["O", "2a", 0, 0, 0], ["O", "8g", 0, 0.5, 0.0897], ["Te", "4e", 0, 0, 0.1998]], "relaxed_in": "r²SCAN+rVV10", "starting_structure": "a calculated one from the Alexandria database"}, "ground_state": {"method": "r²SCAN+rVV10", "program": "dft", "energy_above_hull_meV_per_atom": 104, "magnetic_order": "none"}, "run_times": {"this_property": ["r²SCAN+rVV10 single point with electric field gradients (11 atoms, 243 k-points): 21 s on 4 vCPUs (AMD EPYC)."]}}